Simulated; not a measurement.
{"formula": "Rb3Ac3PuS8", "space_group": "R-3m", "property": "orbital make-up of the electronic states", "method": {"name": "r²SCAN+rVV10, with Löwdin's projections of the states", "program": "our DFT code", "known_error": "In our tests on 61 crystals, our DFT code and VASP agreed within 0.05 eV on a centre and 1 point on a share nine times in ten, but another choice of orbitals often changes a share by 10 to 60% of itself, and typically moves a centre by 0.1 eV, or by 0.3 for an early metal's d and 0.7 for a metal's p."}, "notes": ["Our DFT code projects the states on free atoms' orbitals, made orthogonal by Löwdin's method, and our own script averages over energy, so counts and shares are approximate.", "A shell's centre is the mean energy of the middle 80% of its filled states, over all its element's atoms, and its marks are the means around their 10% and 90% points. Its count includes its share of the bonds, so a formally empty shell has one too.", "Energies are from the valence-band top, and states are counted down to −12 eV, or −17 for Rb 4p, Ac 6d, Pu 6d and S 3p. A shell may have gaps between its marks, so its centre is a mean and needn't be a level. Weight in a distant band can pull a mark far out, and the centre too.", "In reality the 5f states of Pu are much changed by spin–orbit coupling and by correlation, which are left out, so their figures are only a rough guide.", "The shares of the highest filled and the lowest empty state are means over any states that are degenerate with them. Those within 0.3 eV can differ, since a flatter band nearby can outweigh that state.", "The rest of the states lies in shells that aren't named, such as most elements' outer s, or in no orbital, as between the atoms. Most metals' empty p shells aren't projected on, so their neighbours' counts and shares take in part of that weight.", "The d shells of Ac and Pu are wide enough to take in part of the neighbours' states, so their weight in the filled states can be too high.", "The f shell of Ac is empty in the free atom, so its count is mixed in from other states, and its weight in the filled states depends much on the projection.", "These states are calculated without spin–orbit coupling, which would split Rb 4p.", "The remaining notes are on the crystal's structure and ground state.", "A partly filled 5f shell has several states in r²SCAN, and a calculation can end in one that is up to 0.1 eV per atom above the lowest, with another gap and another ranking of the magnetic orders.", "r²SCAN puts the filled 5f levels of plutonium too high and the empty ones too low, so the real gap may be much wider than r²SCAN's.", "r²SCAN+rVV10 can choose the wrong magnetic order, or give one to a crystal that really has none."], "caution": "The crystal's structure or ground state is in some doubt; see the notes after the results.", "structure": {"cell": {"a": 8.697, "c": 23.019}, "sites": [["Rb", "9d", 0.5, 0, 0.5], ["Ac", "9e", 0.5, 0, 0], ["Pu", "3a", 0, 0, 0], ["S", "6c", 0, 0, 0.264], ["S", "18h", 0.153, 0.847, 0.0636]], "relaxed_in": "r²SCAN+rVV10", "starting_structure": "a calculated one from the Alexandria database"}, "values": {"filled_shells": {"Rb 4p": {"electrons_per_atom": 6.0, "centre_eV": -10.11, "lower_mark_eV": -10.6, "upper_mark_eV": -9.9}, "Ac 6d": {"electrons_per_atom": 1.7, "centre_eV": null, "lower_mark_eV": null, "upper_mark_eV": -1.1}, "Ac 5f": {"electrons_per_atom": 0.5, "centre_eV": -2.34, "lower_mark_eV": -10.7, "upper_mark_eV": -0.6}, "Pu 6d": {"electrons_per_atom": 2.4, "centre_eV": null, "lower_mark_eV": null, "upper_mark_eV": -1.4}, "Pu 5f": {"electrons_per_atom": 5.0, "centre_eV": -1.16, "lower_mark_eV": -1.9, "upper_mark_eV": -0.2}, "S 3p": {"electrons_per_atom": 4.7, "centre_eV": -1.44, "lower_mark_eV": -2.4, "upper_mark_eV": -0.6}}, "shares_within_0.3_eV_of_the_valence_band_top_percent": {"S 3p": 48, "Pu 5f": 45, "Ac 6d": 2, "Ac 5f": 2, "the rest": 3}, "shares_within_0.3_eV_of_the_conduction_band_bottom_percent": {"Pu 5f": 82, "S 3p": 12, "Ac 6d": 3, "Ac 5f": 1, "the rest": 2}, "shares_of_the_highest_filled_state_percent": {"S 3p": 61, "Pu 5f": 33, "Ac 5f": 4, "the rest": 3}, "shares_of_the_lowest_empty_state_percent": {"Pu 5f": 88, "S 3p": 7, "Ac 6d": 3, "the rest": 2}, "other_spins_edge_below_the_valence_band_top_eV": 0.51, "other_spins_edge_above_the_conduction_band_bottom_eV": 1.14, "top_and_bottom_have_opposite_spins": false}, "ground_state": {"method": "r²SCAN+rVV10", "program": "our DFT code", "energy_above_hull_meV_per_atom": 47, "magnetic_order": "ferromagnetic", "kind_of_order_is_decided_in_this_method": false}, "notes_on_the_results": {"notes": ["Part of Ac 6d lies far down, among the s bands, which pull its lower mark down to −11.3 eV, and can pull its centre too, which comes out at −3.30 eV, so neither is given as a value.", "Part of Pu 6d lies far down, among the s bands, which pull its lower mark down to −11.6 eV, and can pull its centre too, which comes out at −3.93 eV, so neither is given as a value.", "The highest energy at which Rb 4p holds most of the states is −9.68 eV, and the next band begins 6.75 eV above that.", "The remaining notes are on the crystal's structure and ground state.", "The ground state's moments on plutonium are the spins alone, without the orbital moments that spin–orbit coupling brings. The real moments on plutonium, and their order, may be quite different, or they may vanish.", "The magnetic order is undecided, since the lowest states are too close to rank with confidence.", "The gap depends on the order: in r²SCAN+rVV10 and on the same k-points, another state, with opposed spins and no net moment, has a gap that is 0.09 eV wider."]}, "run_times": {"this_property": ["Our DFT code, r²SCAN+rVV10 single point with density of states (30 atoms, 48 k-points, 256-point k-mesh for the density of states, spin-polarised): 13 min on 16 vCPUs (Intel Xeon)."]}}